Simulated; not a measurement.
{"formula": "SrAl12", "space_group": "I4/mmm", "property": "optical response and colour of a metal", "method": {"name": "r²SCAN", "program": "dft", "known_error": "In our tests on 21 metals, its reflectance near 633 nm missed the measured one by 4 percentage points in the median, but by 19 to 28 in copper, TiN and AuAl₂, and in an earlier test by 38 in VN."}, "notes": ["The spectrum is that of independent particles, without local fields or spin–orbit coupling. The free electrons' damping isn't calculated, but taken as 0.1 eV. The transitions between bands are smeared by 0.1 eV, and their lifetimes, which would smooth peaks and dips, are left out.", "A reflectance is a flat surface's at normal incidence, and the colour is that of its mirror reflection in daylight. They and ε are means over polarisations. The film is free-standing and has that mean ε, and the sunlight is AM1.5G. The sphere is far smaller than the wavelength, and a value for a range is a mean over photon energy.", "The lowest plasmon is taken as the first energy at which ε₁ rises through zero with an ε₂ under 2, or under 5 if that zero is sharp. The strongest peak of energy loss can lie far higher. Over 8 eV ε₁ often grazes zero, so the plasmon can be many eV wide, and another zero could have counted. Its energy hasn't been tested against measurement."], "values": {"unscreened_plasma_energy_of_free_electrons_eV": 7.27, "least_unscreened_plasma_energy_over_polarisations_eV": 6.97, "polarisation_of_plasmon_and_onset": "along c", "lowest_plasmon_eV": 14.56, "interband_onset_eV": null, "reflectance_percent": {"450 nm": 86, "550 nm": 85, "633 nm": 84, "650 nm": 84}, "permittivity_at_633_nm": {"ε1": -42, "ε2": 32}, "interband_ε2": {"0.5 eV": 187, "0.75 eV": 118, "1 eV": 84, "1.25 eV": 75, "1.5 eV": 53, "2 eV": 29, "3 eV": 9.2, "5 eV": 2.3}, "plasmonic_quality_−ε1/ε2_at_633_nm": 1.3, "colour_CIELAB": {"L*": 94, "a*": 0, "b*": -1, "C*": 1}, "sunlight_absorbed_by_an_opaque_piece_percent": 15, "daylight_through_a_10_nm_film_percent": 9, "width_of_hyperbolic_range_eV": 0.0, "absorption_of_a_small_sphere_in_water_um2_per_um3": {"400 to 700 nm": 4.5, "700 to 1350 nm": 1.4}, "mean_interband_ε2_from_800_to_2500_nm": 96}, "structure": {"cell": {"a": 9.352, "c": 5.379}, "sites": [["Sr", "2a", 0, 0, 0], ["Al", "8f", 0.25, 0.25, 0.25], ["Al", "8i", 0.3562, 0, 0], ["Al", "8j", 0.2718, 0.5, 0]], "relaxed_in": "r²SCAN", "starting_structure": "a calculated one from the Alexandria database"}, "ground_state": {"method": "r²SCAN", "program": "dft", "energy_above_hull_meV_per_atom": 51, "magnetic_order": "none"}, "notes_on_the_results": {"notes": ["The free electrons' plasma energy is 7.27 eV (7.0 across c and 7.8 along c). The plasmon is given for light polarised along c, where the crystal conducts best. With the transitions between bands, the lowest plasmon lies at 14.56 eV, where that polarisation's ε₁ rises through zero and ε₂, with the free electrons' part, is 0.06.", "For light polarised along c, the ε₂ of the transitions between bands is already over 1 at 0.3 eV, the lowest energy that is looked at, so no onset is given. A clear window, in which it stays under 1 just above the plasmon, is looked for only where the plasmon lies under 5 eV.", "The absorption of a small sphere of it in water has no strong, clear peak between 0.5 and 5 eV, but rises to 54 μm² per μm³ by 5 eV. The sphere's plasmon needs ε₁ near −3.5 and a small ε₂."]}, "run_times": {"this_property": ["r²SCAN single point with independent-particle optics (13 atoms, 256 k-points, 128-point k-mesh for the optics, 100 bands, k·p interpolation between the k-points): 78 s on 4 vCPUs (AMD EPYC)."]}}